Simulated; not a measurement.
{"step": "CH3N(CH3)CH2C(CH3)O* → CH3N(CH3)CHC(CH3)O* + H*", "face": "δ-Ni₂Si(100)", "about": "Part of a network of reactions for the thermal atomic layer deposition of Ni2Si on itself. The slab was cut from the crystal at rev-vdW-DF2's lattice (a = 5.016, b = 3.715, c = 7.040 Å), and is 6.9 Å thick, with its lowest 44% of atoms held and Ni outermost. In rev-vdW-DF2 it had the lowest surface energy, by only 1 to 3%, of 57 endings of 9 low-index faces that aren't polar, each in its smallest cell, at chemical potentials midway between those of the film's equilibria with its two neighbouring solids. In rev-vdW-DF2's tests of this slab with Cl, CO and an adatom, a finer k-mesh than the energies' moved an energy of adsorption by up to 0.007 eV (0.5%), a wider cell (where the site was the same) by 0.009 eV (0.7%), and more held layers by 0.07 eV (5.0%), where the percentages are of those energies' mean size. The film is taken to be this form of the crystal, though it may grow in another, or be amorphous.", "method": "Plane-wave PAW DFT in our DFT code. rev-vdW-DF2 made the structures and vibrations, from starts that learned potentials proposed, and r²SCAN+rVV10, optB88-vdW and RPBE are single points on those structures. optB88-vdW is close kin to rev-vdW-DF2, so their agreement shows little, and RPBE has no dispersion, so it binds large fragments too weakly. A star marks what is adsorbed. Each fragment is alone in its cell on a clean face, where a film that grows is crowded and rough. Energies are electronic, with no zero-point energy unless they say so. The slab is Ni48Si24, with its lowest 32 atoms held, in a cell of 1.05 nm² by 25 Å, with a dipole correction. Its k-mesh is 2×2 shifted for structures and 3×3 for energies, which are extrapolated from a Gaussian smearing of 0.2 eV. Each energy had a search for lower electronic states. rev-vdW-DF2's also tested for a magnet, and the other methods have spin only where it found one. Wavenumbers are with the slab held still, so by the reduced mass the stretch of a bond to one of its atoms is too low, by up to about half where that atom is much the lighter. Reactants and products are each at their lowest found, and apart, from runs that aren't among those timed here. Free molecules and solids were relaxed in rev-vdW-DF2 too, in cells and meshes of their own, and each method has one cutoff for them and the slab. Atoms count as bonded within 1.22 times the sum of their covalent radii plus 0.1 Å, and hollows of different stacking aren't told apart.", "search": "The learned potential PET-MAD began 18 scans and 40 guesses with the bonds half made, and refined the lowest, which it also tried at 24 other places. Another learned potential climbed from 32 copies of the lowest tops. DFT tried 2 of the lowest paths, and a lower one may exist. Moves between sites and conformers are taken to be faster than the step. One calculator jumped between all these structures, which is the likely cause of any warning on its trajectory's energy.", "known_errors": ["Against 15 barriers of small molecules on Ru, Rh, Ir and NiAl, derived from measurements (three are those of functionals that match molecular beams, one of them RPBE), the mean absolute error was 0.41 eV (46% of the mean size) in rev-vdW-DF2, 0.50 (55%) in r²SCAN+rVV10, 0.35 (39%) in optB88-vdW and 0.16 (18%) in RPBE. On average rev-vdW-DF2 put the 7 from the gas 0.56 eV (77%) too low, the 5 splittings on the surface 0.29 eV (31%) too low and the 3 recombinations 0.28 eV (22%) too high. In rev-vdW-DF2, 29 differences between them of over 0.2 eV (0.87 on average) were 58% off, and 86% had the right sign. So rev-vdW-DF2 missed our pass mark (0.2 eV and 25%, with differences under 50% off and 85% right in sign). RPBE met it. Trends between faces are barely tested. No measured case had a halogen, a precursor or a large ligand, or was on Mo or a silicide.", "A random 162 steps were searched again on PET-MAD alone, about three times as hard and from another seed. In rev-vdW-DF2 its top was over 0.1 eV lower (about 14% of a typical barrier) in 24, and that much higher in 11. Only 10 of the lower ones were converged saddles that lead to the products, and those were at most 0.5 eV lower.", "As a test of the program alone, VASP made r²SCAN+rVV10 single points on the same structures for 1099 steps of smaller fragments without spin. Its barriers differed from our DFT code's by a mean 0.004 eV (0.6% of their mean size), and by at most 0.03."], "outcome": "The top is a saddle that was converged on DFT's forces, with a negative curvature along its mode. DFT relaxations from its two sides gave the structures before and after it. Those could stop at 0.05 eV/Å, so either may be a shelf and no true minimum.", "top_above_the_reactants_eV": {"rev-vdW-DF2": 0.86, "r²SCAN+rVV10": 0.91, "optB88-vdW": 0.9, "RPBE": 0.91, "range": "0.05 eV, 6% of their mean size (0.05 eV without RPBE)"}, "top_above_the_free_molecule_eV": {"rev-vdW-DF2": -1.16, "r²SCAN+rVV10": -1.44, "optB88-vdW": -1.16, "RPBE": 0.38, "range": "1.82 eV, 176% of their mean size (0.28 eV without RPBE)", "signs": "differ, but only by RPBE's"}, "reaction_energy_eV": {"rev-vdW-DF2": -0.02, "r²SCAN+rVV10": -0.03, "optB88-vdW": 0.04, "RPBE": 0.18, "range": "0.21 eV, of values near zero (0.07 eV without RPBE)", "signs": "too near zero to tell"}, "rates": {"about": "By transition-state theory, at kT/h over the highest in free energy of the top and the two sides, with no tunnelling, diffusion or count of equivalent paths. Where two fragments meet, a constant is per site, and is to be multiplied by both coverages. The adsorbate's atoms vibrate harmonically on a rigid slab, with imaginary modes and those under 50 cm⁻¹ raised to that, which understates the entropy of what is loosely bound.", "°C": [200, 300, 400], "forward": {"rev-vdW-DF2_zero_point_change_to_the_top_eV": -0.23, "rev-vdW-DF2_prefactor_over_the_top_at_300_°C_per_s": "3.7e+13", "log10_rate_constant_per_s": {"rev-vdW-DF2": [6.7, 8.0, 8.9], "r²SCAN+rVV10": [6.2, 7.6, 8.6], "optB88-vdW": [6.2, 7.6, 8.6], "RPBE": [6.2, 7.6, 8.6], "range": [0.5, 0.4, 0.3], "range_without_RPBE": [0.5, 0.4, 0.3]}}, "backward": {"rev-vdW-DF2_zero_point_change_to_the_top_eV": -0.08, "rev-vdW-DF2_prefactor_over_the_top_at_300_°C_per_s": "7.3e+13", "log10_rate_constant_per_s": {"rev-vdW-DF2": [5.2, 6.8, 7.9], "r²SCAN+rVV10": [4.6, 6.3, 7.5], "optB88-vdW": [5.4, 7.0, 8.1], "RPBE": [6.9, 8.2, 9.1], "range": [2.3, 1.9, 1.6], "range_without_RPBE": [0.8, 0.7, 0.6]}}, "from_the_gas": {"about": "Of an ideal gas that is trapped at every collision, and then either leaves or takes this step, on 15 sites a nm².", "collisions_per_site_and_s_at_10_Pa": [8000.0, 7300.0, 6700.0], "log10_chance_per_collision": {"rev-vdW-DF2": [0.0, 0.0, 0.0], "r²SCAN+rVV10": [0.0, 0.0, 0.0], "optB88-vdW": [0.0, 0.0, 0.0], "RPBE": [-9.0, -8.4, -7.9], "range": [9.0, 8.4, 7.9], "range_without_RPBE": [0.0, 0.0, 0.0]}}}, "in_rev-vdW-DF2": {"apart": {"CH3N(CH3)CH2C(CH3)O*": "C to 1 Ni; O to 1 Ni; N to 1 Ni", "CH3N(CH3)CHC(CH3)O*": "C to 1 Ni (×2); O to 1 Si; N to 1 Ni", "H*": "H to 2 Ni"}, "along_the_path": {"before": {"eV_against_the_top_on_the_structures_mesh": -0.66, "parting_C7–H9_Å": 1.1, "bonded": "O to 1 Ni; N to 1 Ni"}, "top": {"eV_against_the_top_on_the_structures_mesh": 0.0, "parting_C7–H9_Å": 1.6, "bonded": "O to 1 Ni; H to 1 Ni; N to 1 Ni"}, "after": {"eV_against_the_top_on_the_structures_mesh": -0.39, "parting_C7–H9_Å": 2.72, "bonded": "O to 1 Ni; H to 2 Ni; N to 1 Ni"}}, "at_the_top": {"bonds_to_the_slab_Å": {"O6–Ni(s)": [1.92], "H9–Ni(s)": [1.68], "N10–Ni(s)": [2.04]}, "own_bonds_Å": {"C1–C5": 1.5, "C5–O6": 1.29, "C5–C7": 1.41, "C7–N10": 1.46, "N10–C11": 1.48, "N10–C15": 1.49}, "bader_charge_e": -0.3, "bader_charges_e": {"C1": -0.0, "C5": 0.77, "O6": -1.13, "C7": 0.2, "N10": -0.95, "C11": 0.29, "C15": 0.29}, "work_function_eV": {"clean": 4.95, "with_it": 3.96}, "d_band_centre_of_the_bonded_atoms_when_clean_eV": -1.43, "largest_move_of_a_slab_atom_Å": 0.38, "wavenumbers_cm-1": "765i 55 65 78 99 152 183 192 204 262 285 317 328 358 391 445 484 512 592 690 723 837 921 952 975 997 1008 1029 1086 1138 1157 1216 1239 1333 1377 1386 1388 1406 1419 1425 1432 1440 1456 1459 2824 2898 2916 2978 2999 3009 3034 3037 3063 3087", "structure_Å": "C1 0.00 0.00 2.73; H2 -0.04 1.00 3.18; H3 0.51 -0.70 3.40; H4 0.61 0.06 1.80; C5 -1.35 -0.53 2.36; O6 -1.43 -1.74 1.91; C7 -2.44 0.36 2.35; H8 -2.34 1.27 2.96; H9 -2.19 1.09 0.95; N10 -3.82 -0.03 2.10; C11 -4.74 0.99 2.67; H12 -4.67 0.98 3.78; H13 -5.76 0.76 2.36; H14 -4.46 1.98 2.30; C15 -4.20 -1.36 2.66; H16 -4.04 -1.36 3.75; H17 -3.58 -2.14 2.20; H18 -5.26 -1.54 2.43; Ni(s) -1.19 -2.28 0.08; Ni(s) -2.11 1.94 -0.50; Ni(s) -3.86 0.11 0.07"}}, "notes": ["No barrier was sought between the gas and its adsorbed state."], "run_times": ["a search for a fragment's poses with the learned potential PET-MAD (90 atoms): 588 s on 16 vCPUs (Intel Xeon).", "a search for a step's saddles with the learned potential PET-MAD (90 atoms): 1,871 s on 16 vCPUs (Intel Xeon).", "rev-vdW-DF2 search for a saddle and its ends in our DFT code, with the learned potential PET-MAD choosing the steps (90 atoms): 1,953 s on 16 vCPUs (Intel Xeon).", "rev-vdW-DF2 relaxation of a slab in our DFT code (72 atoms): 23 s on 16 vCPUs (AMD EPYC).", "rev-vdW-DF2 single point on a slab in our DFT code, with a search for lower electronic states, 3 runs (72 to 90 atoms): 17 to 547 s each on 16 vCPUs (AMD EPYC, Intel Xeon).", "r²SCAN+rVV10 single point on a slab in our DFT code, with a search for lower electronic states, 2 runs (72 to 90 atoms): 100 to 145 s each on 16 vCPUs (AMD EPYC).", "optB88-vdW single point on a slab in our DFT code, with a search for lower electronic states, 2 runs (72 to 90 atoms): 37 to 93 s each on 16 vCPUs (AMD EPYC).", "RPBE single point on a slab in our DFT code, with a search for lower electronic states, 2 runs (72 to 90 atoms): 30 to 41 s each on 16 vCPUs (AMD EPYC).", "searches for saddles and their ends with a learned potential, and not DFT (90 atoms): 21 s on one shared H100.", "rev-vdW-DF2 force constants of an adsorbate by finite differences in our DFT code, 3 runs (90 atoms): 443 to 1,188 s each on 16 vCPUs (AMD EPYC, Intel Xeon)."]}